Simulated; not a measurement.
{"series": "Responses to fields and strains: ZnO with 4 Na on cation sites and 4 X on cation sites, in a cell of 48 formula units, stress-free", "what_changes": "the element X", "about": "These values are gathered from the members' own records, and the series may have further members that aren't given here. A pair of members is compared in the methods that have both. The methods disagree on it if two put it in opposite orders, each by more than any stated margin, and it's otherwise too close to tell if one is within that margin. Signs are counted likewise. A percentage is null where the mean size is within the margin. Agreement between methods doesn't show that they're right.", "quantities": [{"quantity": "the wurtzite phase's static permittivity along c", "methods_and_checks": ["DFT, for one domain at 0 K, from structures that the learned potential PET-MAD proposed. Each functional has its own relaxations. Against measurements, the static permittivity of stress-free cells in r²SCAN+rVV10 had errors of +12 to +18% (2 values) in ZnO and its alloys."], "members": [{"member": "B", "r²SCAN+rVV10": 10.21, "r²SCAN": 10.6, "PBEsol": 11.42, "LDA": 10.72, "HSE06": 11.1}, {"member": "Al", "r²SCAN+rVV10": 9.49, "r²SCAN": 9.61, "PBEsol": 10.61, "LDA": 9.97, "HSE06": 9.19}, {"member": "Ga", "note": "Its own record lists a doubt. In PBEsol the wurtzite phase's gap is under 0.6 eV, where a functional's error in the gap can weigh heavily on the responses.", "r²SCAN+rVV10": 9.68, "r²SCAN": 9.76, "PBEsol": 10.95, "LDA": 10.34, "HSE06": 9.24}, {"member": "In", "note": "Its own record lists a doubt. In PBEsol and LDA the wurtzite phase's gap is under 0.6 eV, where a functional's error in the gap can weigh heavily on the responses.", "r²SCAN+rVV10": 10.16, "r²SCAN": 10.26, "PBEsol": 11.65, "LDA": 10.94, "HSE06": 9.6}, {"member": "Sc", "r²SCAN+rVV10": 10.21, "r²SCAN": 10.34, "PBEsol": 11.22, "LDA": 10.56, "HSE06": 9.93}, {"member": "Y", "r²SCAN+rVV10": 11.32, "r²SCAN": 11.62, "PBEsol": 12.26, "LDA": 11.54, "HSE06": 11.49}], "agreement": {"margin": 0.05, "all methods": {"on_each_member's_sign": {"agree": 6, "disagree": 0}, "on_each_pair's_order": {"agree": 11, "disagree": 2, "too_close_to_tell": 2}}, "r²SCAN against r²SCAN+rVV10": {"on_each_member's_sign": {"agree": 6, "disagree": 0}, "on_each_pair's_order": {"agree": 12, "disagree": 0, "too_close_to_tell": 3}, "mean_difference": 0.187, "mean_absolute_difference_as_percent_of_the_mean_size": 1.8, "mean_absolute_difference_in_changes_between_members_as_percent_of_their_mean_size": 20.0}, "PBEsol against r²SCAN+rVV10": {"on_each_member's_sign": {"agree": 6, "disagree": 0}, "on_each_pair's_order": {"agree": 12, "disagree": 0, "too_close_to_tell": 3}, "mean_difference": 1.17, "mean_absolute_difference_as_percent_of_the_mean_size": 11.5, "mean_absolute_difference_in_changes_between_members_as_percent_of_their_mean_size": 33.5}, "LDA against r²SCAN+rVV10": {"on_each_member's_sign": {"agree": 6, "disagree": 0}, "on_each_pair's_order": {"agree": 12, "disagree": 0, "too_close_to_tell": 3}, "mean_difference": 0.5, "mean_absolute_difference_as_percent_of_the_mean_size": 4.9, "mean_absolute_difference_in_changes_between_members_as_percent_of_their_mean_size": 34.8}, "HSE06 against r²SCAN+rVV10": {"on_each_member's_sign": {"agree": 6, "disagree": 0}, "on_each_pair's_order": {"agree": 11, "disagree": 0, "too_close_to_tell": 4}, "mean_difference": -0.0867, "mean_absolute_difference_as_percent_of_the_mean_size": 4.3, "mean_absolute_difference_in_changes_between_members_as_percent_of_their_mean_size": 84.3}}}, {"quantity": "the wurtzite phase's e33, in C/m²", "methods_and_checks": ["DFT, for one domain at 0 K, from structures that the learned potential PET-MAD proposed. Each functional has its own relaxations. Against measurements, the constants e of stress-free cells in r²SCAN+rVV10 had errors of +9 to +43% (3 values) in ZnO and its alloys."], "members": [{"member": "B", "r²SCAN+rVV10": 1.49, "r²SCAN": 1.4, "PBEsol": 1.34, "LDA": 1.52, "HSE06": 1.35}, {"member": "Al", "r²SCAN+rVV10": 1.33, "r²SCAN": 1.24, "PBEsol": 1.24, "LDA": 1.35, "HSE06": 1.11}, {"member": "Ga", "note": "Its own record lists a doubt. In PBEsol the wurtzite phase's gap is under 0.6 eV, where a functional's error in the gap can weigh heavily on the responses.", "r²SCAN+rVV10": 1.35, "r²SCAN": 1.26, "PBEsol": 1.26, "LDA": 1.38, "HSE06": 1.13}, {"member": "In", "note": "Its own record lists a doubt. In PBEsol and LDA the wurtzite phase's gap is under 0.6 eV, where a functional's error in the gap can weigh heavily on the responses.", "r²SCAN+rVV10": 1.44, "r²SCAN": 1.36, "PBEsol": 1.31, "LDA": 1.4, "HSE06": 1.22}, {"member": "Sc", "r²SCAN+rVV10": 1.5, "r²SCAN": 1.39, "PBEsol": 1.33, "LDA": 1.44, "HSE06": 1.25}, {"member": "Y", "r²SCAN+rVV10": 1.6, "r²SCAN": 1.54, "PBEsol": 1.5, "LDA": 1.58, "HSE06": 1.44}], "agreement": {"margin": 0.015, "all methods": {"on_each_member's_sign": {"agree": 6, "disagree": 0}, "on_each_pair's_order": {"agree": 14, "disagree": 0, "too_close_to_tell": 1}}, "r²SCAN against r²SCAN+rVV10": {"on_each_member's_sign": {"agree": 6, "disagree": 0}, "on_each_pair's_order": {"agree": 14, "disagree": 0, "too_close_to_tell": 1}, "mean_difference": -0.0867, "mean_absolute_difference_as_percent_of_the_mean_size": 6.0, "mean_absolute_difference_in_changes_between_members_as_percent_of_their_mean_size": 15.1}, "PBEsol against r²SCAN+rVV10": {"on_each_member's_sign": {"agree": 6, "disagree": 0}, "on_each_pair's_order": {"agree": 14, "disagree": 0, "too_close_to_tell": 1}, "mean_difference": -0.122, "mean_absolute_difference_as_percent_of_the_mean_size": 8.4, "mean_absolute_difference_in_changes_between_members_as_percent_of_their_mean_size": 33.0}, "LDA against r²SCAN+rVV10": {"on_each_member's_sign": {"agree": 6, "disagree": 0}, "on_each_pair's_order": {"agree": 14, "disagree": 0, "too_close_to_tell": 1}, "mean_difference": -0.00667, "mean_absolute_difference_as_percent_of_the_mean_size": 2.3, "mean_absolute_difference_in_changes_between_members_as_percent_of_their_mean_size": 37.8}, "HSE06 against r²SCAN+rVV10": {"on_each_member's_sign": {"agree": 6, "disagree": 0}, "on_each_pair's_order": {"agree": 14, "disagree": 0, "too_close_to_tell": 1}, "mean_difference": -0.202, "mean_absolute_difference_as_percent_of_the_mean_size": 13.9, "mean_absolute_difference_in_changes_between_members_as_percent_of_their_mean_size": 39.5}}}, {"quantity": "the wurtzite phase's d33 with its plane clamped, in pm/V", "methods_and_checks": ["DFT, for one domain at 0 K, from structures that the learned potential PET-MAD proposed. Each functional has its own relaxations. Against measurements, the constants d of stress-free cells in r²SCAN+rVV10 had errors of +71 to +122% (2 values) in ZnO and its alloys."], "members": [{"member": "B", "r²SCAN+rVV10": 8.49, "r²SCAN": 7.93, "PBEsol": 7.65, "LDA": 7.99, "HSE06": 7.72}, {"member": "Al", "r²SCAN+rVV10": 7.05, "r²SCAN": 6.61, "PBEsol": 6.83, "LDA": 6.74, "HSE06": 6.0}, {"member": "Ga", "note": "Its own record lists a doubt. In PBEsol the wurtzite phase's gap is under 0.6 eV, where a functional's error in the gap can weigh heavily on the responses.", "r²SCAN+rVV10": 7.24, "r²SCAN": 6.78, "PBEsol": 6.97, "LDA": 6.98, "HSE06": 6.1}, {"member": "In", "note": "Its own record lists a doubt. In PBEsol and LDA the wurtzite phase's gap is under 0.6 eV, where a functional's error in the gap can weigh heavily on the responses.", "r²SCAN+rVV10": 8.25, "r²SCAN": 7.82, "PBEsol": 7.6, "LDA": 7.4, "HSE06": 7.02}, {"member": "Sc", "r²SCAN+rVV10": 9.16, "r²SCAN": 8.46, "PBEsol": 8.11, "LDA": 8.08, "HSE06": 7.56}, {"member": "Y", "r²SCAN+rVV10": 10.13, "r²SCAN": 9.81, "PBEsol": 9.69, "LDA": 9.27, "HSE06": 9.21}], "agreement": {"margin": 0.05, "all methods": {"on_each_member's_sign": {"agree": 6, "disagree": 0}, "on_each_pair's_order": {"agree": 13, "disagree": 1, "too_close_to_tell": 1}}, "r²SCAN against r²SCAN+rVV10": {"on_each_member's_sign": {"agree": 6, "disagree": 0}, "on_each_pair's_order": {"agree": 15, "disagree": 0}, "mean_difference": -0.485, "mean_absolute_difference_as_percent_of_the_mean_size": 5.8, "mean_absolute_difference_in_changes_between_members_as_percent_of_their_mean_size": 10.8}, "PBEsol against r²SCAN+rVV10": {"on_each_member's_sign": {"agree": 6, "disagree": 0}, "on_each_pair's_order": {"agree": 14, "disagree": 0, "too_close_to_tell": 1}, "mean_difference": -0.578, "mean_absolute_difference_as_percent_of_the_mean_size": 6.9, "mean_absolute_difference_in_changes_between_members_as_percent_of_their_mean_size": 28.4}, "LDA against r²SCAN+rVV10": {"on_each_member's_sign": {"agree": 6, "disagree": 0}, "on_each_pair's_order": {"agree": 15, "disagree": 0}, "mean_difference": -0.643, "mean_absolute_difference_as_percent_of_the_mean_size": 7.7, "mean_absolute_difference_in_changes_between_members_as_percent_of_their_mean_size": 28.5}, "HSE06 against r²SCAN+rVV10": {"on_each_member's_sign": {"agree": 6, "disagree": 0}, "on_each_pair's_order": {"agree": 14, "disagree": 1}, "mean_difference": -1.12, "mean_absolute_difference_as_percent_of_the_mean_size": 13.3, "mean_absolute_difference_in_changes_between_members_as_percent_of_their_mean_size": 24.2}}}, {"quantity": "the wurtzite phase's thickness coupling kt², in %", "methods_and_checks": ["DFT, for one domain at 0 K, from structures that the learned potential PET-MAD proposed. Each functional has its own relaxations. This quantity wasn't checked against measurements in ZnO."], "members": [{"member": "B", "r²SCAN+rVV10": 12.3, "r²SCAN": 10.6, "PBEsol": 9.2, "LDA": 11.3, "HSE06": 9.6}, {"member": "Al", "r²SCAN+rVV10": 10.0, "r²SCAN": 8.8, "PBEsol": 8.3, "LDA": 9.3, "HSE06": 7.6}, {"member": "Ga", "note": "Its own record lists a doubt. In PBEsol the wurtzite phase's gap is under 0.6 eV, where a functional's error in the gap can weigh heavily on the responses.", "r²SCAN+rVV10": 10.3, "r²SCAN": 9.0, "PBEsol": 8.3, "LDA": 9.5, "HSE06": 7.8}, {"member": "In", "note": "Its own record lists a doubt. In PBEsol and LDA the wurtzite phase's gap is under 0.6 eV, where a functional's error in the gap can weigh heavily on the responses.", "r²SCAN+rVV10": 11.6, "r²SCAN": 10.5, "PBEsol": 8.8, "LDA": 9.6, "HSE06": 9.1}, {"member": "Sc", "r²SCAN+rVV10": 13.2, "r²SCAN": 11.4, "PBEsol": 9.8, "LDA": 11.1, "HSE06": 9.7}, {"member": "Y", "r²SCAN+rVV10": 13.9, "r²SCAN": 12.8, "PBEsol": 11.8, "LDA": 12.5, "HSE06": 11.6}], "agreement": {"margin": 0.15, "all methods": {"on_each_member's_sign": {"agree": 6, "disagree": 0}, "on_each_pair's_order": {"agree": 11, "disagree": 1, "too_close_to_tell": 3}}, "r²SCAN against r²SCAN+rVV10": {"on_each_member's_sign": {"agree": 6, "disagree": 0}, "on_each_pair's_order": {"agree": 14, "disagree": 0, "too_close_to_tell": 1}, "mean_difference": -1.37, "mean_absolute_difference_as_percent_of_the_mean_size": 11.5, "mean_absolute_difference_in_changes_between_members_as_percent_of_their_mean_size": 18.7}, "PBEsol against r²SCAN+rVV10": {"on_each_member's_sign": {"agree": 6, "disagree": 0}, "on_each_pair's_order": {"agree": 14, "disagree": 0, "too_close_to_tell": 1}, "mean_difference": -2.52, "mean_absolute_difference_as_percent_of_the_mean_size": 21.2, "mean_absolute_difference_in_changes_between_members_as_percent_of_their_mean_size": 43.3}, "LDA against r²SCAN+rVV10": {"on_each_member's_sign": {"agree": 6, "disagree": 0}, "on_each_pair's_order": {"agree": 13, "disagree": 1, "too_close_to_tell": 1}, "mean_difference": -1.33, "mean_absolute_difference_as_percent_of_the_mean_size": 11.2, "mean_absolute_difference_in_changes_between_members_as_percent_of_their_mean_size": 38.1}, "HSE06 against r²SCAN+rVV10": {"on_each_member's_sign": {"agree": 6, "disagree": 0}, "on_each_pair's_order": {"agree": 14, "disagree": 0, "too_close_to_tell": 1}, "mean_difference": -2.65, "mean_absolute_difference_as_percent_of_the_mean_size": 22.3, "mean_absolute_difference_in_changes_between_members_as_percent_of_their_mean_size": 23.9}}}, {"quantity": "the wurtzite phase's C33, in GPa", "methods_and_checks": ["DFT, for one domain at 0 K, from structures that the learned potential PET-MAD proposed. Each functional has its own relaxations. Against measurements, the stiffness of stress-free cells in r²SCAN+rVV10 had errors of −19 to +14% (5 values) in ZnO and its alloys."], "members": [{"member": "B", "r²SCAN+rVV10": 175.0, "r²SCAN": 177.0, "PBEsol": 175.0, "LDA": 190.0, "HSE06": 175.0}, {"member": "Al", "r²SCAN+rVV10": 188.0, "r²SCAN": 187.0, "PBEsol": 182.0, "LDA": 200.0, "HSE06": 186.0}, {"member": "Ga", "note": "Its own record lists a doubt. In PBEsol the wurtzite phase's gap is under 0.6 eV, where a functional's error in the gap can weigh heavily on the responses.", "r²SCAN+rVV10": 187.0, "r²SCAN": 186.0, "PBEsol": 181.0, "LDA": 198.0, "HSE06": 185.0}, {"member": "In", "note": "Its own record lists a doubt. In PBEsol and LDA the wurtzite phase's gap is under 0.6 eV, where a functional's error in the gap can weigh heavily on the responses.", "r²SCAN+rVV10": 174.0, "r²SCAN": 174.0, "PBEsol": 172.0, "LDA": 189.0, "HSE06": 174.0}, {"member": "Sc", "r²SCAN+rVV10": 163.0, "r²SCAN": 165.0, "PBEsol": 164.0, "LDA": 178.0, "HSE06": 166.0}, {"member": "Y", "r²SCAN+rVV10": 158.0, "r²SCAN": 157.0, "PBEsol": 155.0, "LDA": 170.0, "HSE06": 157.0}], "agreement": {"margin": 1.5, "all methods": {"on_each_member's_sign": {"agree": 6, "disagree": 0}, "on_each_pair's_order": {"agree": 13, "disagree": 0, "too_close_to_tell": 2}}, "r²SCAN against r²SCAN+rVV10": {"on_each_member's_sign": {"agree": 6, "disagree": 0}, "on_each_pair's_order": {"agree": 13, "disagree": 0, "too_close_to_tell": 2}, "mean_difference": 0.167, "mean_absolute_difference_as_percent_of_the_mean_size": 0.7, "mean_absolute_difference_in_changes_between_members_as_percent_of_their_mean_size": 11.2}, "PBEsol against r²SCAN+rVV10": {"on_each_member's_sign": {"agree": 6, "disagree": 0}, "on_each_pair's_order": {"agree": 13, "disagree": 0, "too_close_to_tell": 2}, "mean_difference": -2.67, "mean_absolute_difference_as_percent_of_the_mean_size": 1.7, "mean_absolute_difference_in_changes_between_members_as_percent_of_their_mean_size": 24.2}, "LDA against r²SCAN+rVV10": {"on_each_member's_sign": {"agree": 6, "disagree": 0}, "on_each_pair's_order": {"agree": 13, "disagree": 0, "too_close_to_tell": 2}, "mean_difference": 13.3, "mean_absolute_difference_as_percent_of_the_mean_size": 7.7, "mean_absolute_difference_in_changes_between_members_as_percent_of_their_mean_size": 14.3}, "HSE06 against r²SCAN+rVV10": {"on_each_member's_sign": {"agree": 6, "disagree": 0}, "on_each_pair's_order": {"agree": 13, "disagree": 0, "too_close_to_tell": 2}, "mean_difference": -0.333, "mean_absolute_difference_as_percent_of_the_mean_size": 0.8, "mean_absolute_difference_in_changes_between_members_as_percent_of_their_mean_size": 14.3}}}]}